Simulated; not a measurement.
{"formula": "Pd3Cu", "space_group": "I4/mmm", "property": "relaxed structure and formation energy", "method": {"name": "r²SCAN", "program": "dft", "known_error": "On alloys and other crystals with few anions or none in our tests, it missed measured formation enthalpies by 0.05 eV per atom and volumes by 1.5% on average. Its competing phases and elements may have used any of our builds. Put on one zero, their energies agreed within 0.13 meV per atom in nine of ten, but about one magnetic run in fifty ended in another state."}, "notes": ["A learned potential took the relaxation's first steps, and DFT finished it. No distortion of lower symmetry was looked for, except any that an order of spins or orbitals brings, so the crystal may be unstable against one.", "The hull is built from a list of measured and predicted phases of these elements, in the same method. Most of those were relaxed by a learned potential and then loosely by DFT, which in a few left the potential's cell as it was.", "In our tests the cohesive energies of 22 transition metals missed by 0.4 eV per atom on average, and a compound carries its elements' errors in proportion.", "The states at the Fermi level are averaged over about 0.1 eV.", "A label such as Pd1 counts that element's sites, in the structure's order.", "The formation energy is relative to fcc Pd (ferromagnetic in r²SCAN, unlike the real metal; the moments lower that metal by about 10 meV per Pd atom) and fcc Cu.", "The relaxed crystal is itself among the listed phases, one from the Materials Project."], "caution": "Some of these results are doubtful; see the notes after them.", "structure": {"cell": {"a": 3.825, "c": 7.746}, "sites": [["Pd", "2a", 0, 0, 0], ["Pd", "4d", 0, 0.5, 0.25], ["Cu", "2b", 0, 0, 0.5]], "relaxed_in": "r²SCAN", "before_relaxation": {"source": "a calculated one from the Materials Project", "space_group": "I4/mmm", "cell": {"a": 3.811, "c": 7.824}, "sites": [["Pd", "2a", 0, 0, 0], ["Pd", "4d", 0, 0.5, 0.25], ["Cu", "2b", 0, 0, 0.5]]}}, "values": {"formation_energy_eV_per_atom": -0.055, "energy_above_hull_meV_per_atom": 6, "cohesive_energy_eV_per_atom": 4.1, "band_gap_eV": 0.0, "states_at_fermi_level_per_eV_per_atom": 1.06, "unenhanced_sommerfeld_coefficient_mJ_per_K2_per_mol_of_atoms": 2.51, "density_g_per_cm3": 11.22, "volume_Å3_per_atom": 14.16, "magnetic_order": "ferromagnetic", "kind_of_order_is_decided_in_this_method": false, "net_moment_μB_per_formula_unit": 0.66, "dimensions_of_bonding": 3, "is_polar": false, "nearest_neighbours_Å": {"Pd–Cu": 2.7, "Pd–Pd": 2.7}, "neighbours": {"Pd1": "4 Cu at 2.70 Å and 8 Pd at 2.72 Å [cuboctahedron]", "Pd2": "8 Pd (4 at 2.70 and 4 at 2.72 Å) and 4 Cu at 2.72 Å [cuboctahedron]", "Cu": "12 Pd (4 at 2.70 and 8 at 2.72 Å) [cuboctahedron]"}, "shortest_distances_of_other_pairs_Å": {"Cu–Cu": 3.82}, "lowest_mixture_of_other_formulas": [{"formula": "PdCu", "space_group": "Pm-3m", "share_of_atoms": 0.5, "formation_energy_eV_per_atom": -0.124, "structure_is_from": "the Materials Project"}, {"formula": "Pd", "share_of_atoms": 0.5}], "energy_above_that_mixture_meV_per_atom": 6}, "notes_on_the_results": {"notes": ["Another structure of this formula, one built by analogy with a form of Pd₃Au, in space group Pm-3m, lies 6 meV per atom below the crystal. That structure has a formation energy of −0.061 eV per atom and 14.1 Å³ per atom, and is listed with 4 atoms in its primitive cell. On its own mesh of k-points, that structure's gap is zero in r²SCAN.", "The magnetic order is undecided, since the lowest states are too close to rank with confidence. DFT often gives a metal weak moments that the real one lacks, so this one's may not be real."]}, "run_times": {"relaxation_and_ground_state": ["The learned potential PET-MAD, first guess at the structure, which DFT may not use (4 atoms): 12 s on 4 vCPUs (Intel Xeon).", "r²SCAN single point, 8 runs: from 3 s (4 atoms, 147 k-points, spin-polarised) to 32 s (8 atoms, 300 k-points, spin-polarised, light settings) on 4 vCPUs, summing to 95 s.", "r²SCAN relaxation, 3 runs (4 atoms): from 15 s (3,456 k-points, 6 steps) to 46 s (3,456 k-points, spin-polarised, 5 steps) on 4 vCPUs, summing to 94 s.", "r²SCAN single point with band energies (4 atoms, 3,456 k-points, bands at 301 k-points, spin-polarised): 64 s on 4 vCPUs (Intel Xeon Platinum 8175M).", "Together these used 18 vCPU-minutes."]}}